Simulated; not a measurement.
{"material": "amorphous SiO₂/largely crystalline HfO₂ with an oxide layer of 75% Ba and 25% Mg", "family": "dipole layers between amorphous silica and largely crystalline hafnia", "design": {"dopant": "Ba", "codopant": "Mg", "share": 25}, "added_cations_1e14_per_cm2": {"Ba": 5.44, "Mg": 1.81}, "method": "Learned potentials made this structure. NEP89 quenched the two films, and PET-MAD relaxed them, and then, with every mass set to 25 u, melted the middle of the stack at 5000 K, held it at 3200 K for 4.5 ps, cooled it to 1400 K in 9 ps and then to 100 K, and relaxed it. r²SCAN at 500 eV (PAW, Γ point, dipole correction) then relaxed it for up to 12 steps, towards 0.12 eV/Å. Atoms tagged 0 stayed where the potentials put them, and those tagged 2 moved as one body. The undoped stacks' and crystalline oxides' values were calculated beforehand in the DFT code, with the same PAW files. A threshold shift is the vacuum step of a blank, which is the same stack with a layer of HfO₂, less this stack's.", "check_against_measurements": "This method missed its check: for six elements, differences between mean shifts were 0.32 V off, where 0.25 was allowed and predicting no change gives 0.44. That supports a large change's direction, and not its size. The other quantities are unchecked. No measured shift was compared for Ba.", "limits": "There is no silicon channel, gate metal or fixed charge, and the layer was put at the interface by hand. The potentials have no explicit long-range electrostatics. PET-MAD's energies favour large dipoles more than r²SCAN's do, so it probably exaggerates differences between layers. The slab's free faces can set its gap. The melt's height is fixed by an assumed volume for each oxide, which the added thickness mostly repeats.", "note": "This is one small glass. Its step scatters from glass to glass by 0.6 to 1.2 V, depending on the layer, so only the mean of many is a prediction. A state's shares are as the DFT code divides it among the atoms, and another division would give other shares.", "zero_of_the_shifts": "The blank only adds HfO₂ to HfO₂, which should shift nothing, yet its vacuum step lies 0.26 ± 0.05 V from that of the stack with no layer, for an unknown cause. So the zero of these shifts is unsure by about that much, and those from the blank were mostly more negative than the measured ones.", "threshold_shift_of_all_cells_V": {"mean": -1.314, "standard_error": 0.082, "cells": 126, "mean_from_the_stack_with_no_layer": -1.048}, "r2SCAN": {"vacuum_step_hafnia_less_silica_eV": -1.297, "slab_gap_eV": 3.902, "highest_filled_state_shares": {"O": 0.93, "Si": 0.04, "Hf": 0.0, "Ba": 0.02, "Mg": 0.0}, "lowest_empty_state_shares": {"O": 0.39, "Si": 0.0, "Hf": 0.61, "Ba": 0.0, "Mg": 0.0}, "threshold_shift_V": -0.322, "largest_force_left_eV_per_angstrom": 0.103, "dopants": {"Ba": {"effective_coordination_number": 5.99, "oxygen_bond_angstrom": 2.728, "share_of_its_oxygens_on_Si": 0.7, "share_of_its_oxygens_on_Hf": 0.4}, "Mg": {"effective_coordination_number": 4.33, "oxygen_bond_angstrom": 2.005, "share_of_its_oxygens_on_Si": 0.56, "share_of_its_oxygens_on_Hf": 0.44}}, "Si_O_Si_bridges": 41, "oxygens_on_one_Si": 15, "O_O_bonds": 0}, "structure_from_the_learned_potentials": {"cell_angstrom": [10.5, 10.5, 30.0], "elements": "O O O O O O Si Si O Si Si O Si Si O O O Si O O O O O Si O Si O O O O O O Si O O Si Si Si O Si O O O O Si O O O Si O O Si Si Si O Si O O O Si O Si O O O Si O O O Si O O O Hf O Hf O O Hf O O O O O Hf Hf O O O O O O Hf O Hf O O O O Hf O O O O O O Hf Hf Hf Hf O O Hf O O O Hf Hf O O O Hf O O O Hf Hf Hf O Hf O O O Hf Hf O O Hf O O O O O Hf Ba Ba O Ba O Ba Ba Mg Ba O O O Mg O O O", "tags": "0100101101011100000011111000011001011101100101010000111000100011111111112112211222121222121121121111222111121211222221222121222221211211121121111111111111111111", "positions_angstrom": [[6.141, 8.973, 7.761], [8.107, 4.952, 13.098], [9.391, 1.949, 9.521], [10.166, 5.298, 6.715], [0.826, 7.637, 10.27], [6.963, 2.756, 8.873], [8.49, 3.315, 9.902], [1.721, 9.39, 12.909], [1.742, 6.793, 5.943], [4.179, 8.638, 10.988], [8.683, 5.002, 7.321], [8.64, 0.419, 11.586], [7.732, 6.365, 12.308], [1.192, 5.97, 17.034], [5.403, 3.307, 6.915], [3.148, 7.397, 8.119], [1.824, 9.548, 8.444], [3.17, 6.574, 6.715], [3.683, 3.306, 8.893], [4.172, 9.455, 9.51], [3.088, 1.903, 14.109], [8.461, 2.339, 13.411], [9.023, 6.993, 11.537], [3.21, 3.583, 10.429], [4.366, 7.087, 10.606], [0.199, 6.823, 6.465], [8.494, 9.266, 7.037], [4.538, 7.1, 5.986], [6.724, 8.22, 5.465], [3.204, 2.228, 11.364], [1.136, 3.122, 12.704], [7.877, 6.436, 7.099], [0.592, 8.653, 9.031], [9.653, 3.876, 11.067], [10.077, 9.801, 9.514], [9.051, 0.44, 10.021], [0.128, 7.163, 11.648], [9.081, 0.791, 17.457], [7.638, 0.006, 9.275], [8.516, 0.675, 13.254], [0.472, 4.475, 16.965], [3.407, 5.007, 6.966], [8.854, 4.558, 8.894], [0.698, 5.739, 12.185], [5.357, 8.448, 6.404], [7.265, 7.366, 13.453], [4.016, 9.436, 6.746], [6.638, 3.893, 17.042], [8.147, 7.855, 6.255], [7.968, 3.675, 6.635], [6.979, 1.038, 6.928], [7.304, 10.127, 7.748], [2.266, 1.915, 12.754], [5.23, 5.751, 10.391], [9.778, 2.19, 18.057], [4.506, 4.257, 7.882], [0.11, 7.644, 7.867], [5.345, 5.358, 8.795], [7.08, 0.016, 13.713], [3.329, 9.028, 8.194], [9.567, 7.525, 5.487], [6.842, 2.643, 7.263], [7.344, 3.197, 11.183], [9.77, 0.158, 14.049], [2.821, 8.776, 11.87], [7.438, 3.47, 12.8], [4.358, 4.545, 11.078], [2.036, 9.215, 14.494], [6.637, 5.969, 11.149], [0.603, 4.206, 11.585], [5.353, 9.279, 11.831], [1.583, 0.447, 12.464], [10.404, 3.65, 24.533], [3.122, 8.357, 15.938], [0.018, 7.76, 20.002], [10.402, 10.34, 23.007], [5.152, 9.222, 22.72], [7.193, 2.529, 20.071], [5.087, 6.782, 20.383], [5.152, 6.5, 22.521], [5.153, 3.97, 22.711], [6.9, 3.651, 24.53], [10.387, 0.085, 20.916], [8.652, 9.225, 22.715], [3.518, 9.541, 18.887], [6.902, 5.089, 23.001], [10.404, 6.456, 24.473], [10.4, 1.207, 24.484], [6.969, 0.075, 20.933], [1.651, 9.22, 22.716], [0.006, 5.316, 20.794], [1.72, 0.079, 18.873], [1.651, 7.748, 24.104], [3.464, 0.449, 20.77], [5.373, 1.396, 20.422], [8.653, 3.975, 22.718], [5.367, 0.213, 18.857], [2.492, 6.269, 16.087], [8.674, 4.95, 18.94], [6.906, 9.163, 19.298], [5.16, 1.249, 22.523], [8.652, 6.503, 22.518], [3.399, 8.896, 24.535], [6.914, 7.86, 20.8], [1.906, 2.966, 19.304], [4.782, 8.007, 15.005], [3.431, 4.236, 18.727], [1.652, 2.501, 24.109], [8.672, 6.672, 20.219], [5.151, 7.749, 24.107], [1.685, 5.623, 18.677], [5.076, 5.533, 18.735], [10.404, 5.087, 23.001], [3.403, 6.454, 24.476], [1.656, 6.498, 22.518], [10.4, 8.898, 24.531], [3.402, 10.334, 23.006], [8.763, 1.306, 20.455], [6.901, 6.457, 24.475], [6.902, 8.898, 24.533], [8.653, 1.255, 22.523], [1.492, 1.274, 20.404], [1.654, 3.968, 22.714], [5.206, 8.193, 18.854], [3.403, 3.648, 24.532], [3.403, 5.086, 23.002], [8.651, 7.753, 24.103], [5.154, 2.503, 24.105], [3.405, 1.206, 24.476], [0.033, 4.01, 19.11], [1.648, 1.248, 22.526], [8.24, 7.847, 18.634], [3.673, 10.09, 16.839], [6.902, 10.341, 23.008], [6.672, 4.19, 18.98], [8.352, 0.153, 18.801], [10.268, 2.627, 20.584], [8.652, 2.502, 24.11], [0.108, 7.144, 16.921], [4.82, 3.079, 19.569], [6.906, 1.208, 24.484], [2.353, 8.178, 17.95], [3.382, 5.398, 20.81], [1.706, 6.799, 20.445], [8.787, 3.69, 15.794], [9.311, 8.514, 15.081], [0.426, 8.373, 12.714], [1.776, 1.508, 16.392], [3.296, 8.04, 20.508], [5.561, 1.415, 15.726], [5.706, 1.166, 10.889], [5.999, 8.807, 13.591], [4.834, 5.095, 15.285], [6.08, 3.344, 13.63], [1.732, 4.191, 10.399], [10.163, 10.173, 17.023], [0.338, 8.732, 18.234], [8.007, 1.199, 16.365], [6.812, 5.376, 20.767], [3.58, 3.51, 16.966]]}, "structure_after_r2SCAN": {"cell_angstrom": [10.5, 10.5, 30.0], "elements": "O O O O O O Si Si O Si Si O Si Si O O O Si O O O O O Si O Si O O O O O O Si O O Si Si Si O Si O O O O Si O O O Si O O Si Si Si O Si O O O Si O Si O O O Si O O O Si O O O Hf O Hf O O Hf O O O O O Hf Hf O O O O O O Hf O Hf O O O O Hf O O O O O O Hf Hf Hf Hf O O Hf O O O Hf Hf O O O Hf O O O Hf Hf Hf O Hf O O O Hf Hf O O Hf O O O O O Hf Ba Ba O Ba O Ba Ba Mg Ba O O O Mg O O O", "tags": "0100101101011100000011111000011001011101100101010000111000100011111111112112211222121222121121121111222111121211222221222121222221211211121121111111111111111111", "positions_angstrom": [[6.141, 8.973, 7.761], [8.182, 5.017, 13.027], [9.391, 1.949, 9.521], [10.166, 5.298, 6.715], [0.883, 7.649, 10.268], [6.963, 2.756, 8.873], [8.52, 3.317, 9.887], [1.816, 9.446, 12.848], [1.742, 6.793, 5.943], [4.263, 8.668, 10.977], [8.683, 5.002, 7.321], [8.623, 0.449, 11.552], [7.808, 6.432, 12.241], [1.754, 6.373, 16.735], [5.403, 3.307, 6.915], [3.148, 7.397, 8.119], [1.824, 9.548, 8.444], [3.17, 6.574, 6.715], [3.683, 3.306, 8.893], [4.172, 9.455, 9.51], [3.21, 1.894, 13.903], [8.564, 2.429, 13.317], [9.09, 7.069, 11.479], [3.222, 3.65, 10.406], [4.444, 7.113, 10.611], [0.199, 6.823, 6.465], [8.494, 9.266, 7.037], [4.538, 7.1, 5.986], [6.724, 8.22, 5.465], [3.184, 2.26, 11.244], [1.17, 3.137, 12.658], [7.877, 6.436, 7.099], [0.592, 8.653, 9.031], [9.701, 3.891, 11.034], [10.077, 9.801, 9.514], [9.052, 0.441, 10.003], [0.194, 7.202, 11.658], [9.704, 1.248, 17.134], [7.638, 0.006, 9.275], [8.649, 0.766, 13.192], [1.01, 4.918, 16.625], [3.407, 5.007, 6.966], [8.854, 4.558, 8.894], [0.691, 5.755, 12.23], [5.357, 8.448, 6.404], [7.337, 7.4, 13.414], [4.016, 9.436, 6.746], [7.344, 4.43, 16.656], [8.147, 7.855, 6.255], [7.968, 3.675, 6.635], [6.979, 1.038, 6.928], [7.304, 10.127, 7.748], [2.296, 1.911, 12.627], [5.276, 5.768, 10.38], [10.37, 2.609, 17.847], [4.506, 4.257, 7.882], [0.11, 7.644, 7.867], [5.345, 5.358, 8.795], [7.252, 0.144, 13.765], [3.329, 9.028, 8.194], [9.567, 7.525, 5.487], [6.842, 2.643, 7.263], [7.375, 3.252, 11.13], [9.95, 0.22, 13.867], [2.92, 8.77, 11.86], [7.51, 3.531, 12.728], [4.397, 4.569, 11.069], [2.253, 9.382, 14.394], [6.699, 6.002, 11.114], [0.639, 4.246, 11.559], [5.469, 9.352, 11.746], [1.632, 0.457, 12.277], [11.078, 4.25, 24.118], [3.482, 8.714, 15.8], [0.628, 8.33, 19.68], [11.076, 10.94, 22.593], [5.826, 9.822, 22.306], [7.855, 3.063, 19.614], [5.744, 7.307, 19.986], [5.826, 7.1, 22.106], [5.827, 4.57, 22.296], [7.574, 4.25, 24.116], [11.037, 0.649, 20.509], [9.326, 9.825, 22.3], [4.17, 10.062, 18.642], [7.576, 5.688, 22.587], [11.078, 7.056, 24.058], [11.074, 1.806, 24.07], [7.631, 0.646, 20.526], [2.325, 9.82, 22.301], [0.658, 5.9, 20.409], [2.328, 0.537, 18.567], [2.325, 8.348, 23.69], [4.134, 1.021, 20.364], [6.058, 1.963, 20.017], [9.327, 4.575, 22.304], [6.007, 0.754, 18.459], [3.113, 6.609, 15.896], [9.327, 5.494, 18.578], [7.537, 9.677, 18.925], [5.834, 1.849, 22.109], [9.326, 7.102, 22.104], [4.073, 9.496, 24.12], [7.597, 8.418, 20.422], [2.551, 3.46, 18.88], [5.109, 8.328, 14.897], [4.077, 4.76, 18.337], [2.326, 3.101, 23.695], [9.337, 7.22, 19.831], [5.825, 8.349, 23.693], [2.253, 6.044, 18.347], [5.717, 6.071, 18.298], [11.078, 5.686, 22.587], [4.077, 7.053, 24.062], [2.33, 7.097, 22.104], [11.074, 9.497, 24.117], [4.076, 10.934, 22.592], [9.438, 1.864, 20.028], [7.575, 7.056, 24.061], [7.576, 9.498, 24.119], [9.327, 1.855, 22.109], [2.145, 1.83, 20.028], [2.328, 4.568, 22.3], [5.837, 8.717, 18.473], [4.077, 4.247, 24.117], [4.077, 5.686, 22.587], [9.325, 8.352, 23.689], [5.828, 3.102, 23.691], [4.079, 1.805, 24.061], [0.656, 4.546, 18.814], [2.322, 1.848, 22.112], [8.834, 8.339, 18.187], [4.122, 10.464, 16.605], [7.576, 10.94, 22.594], [7.33, 4.746, 18.576], [9.01, 0.58, 18.462], [10.941, 3.197, 20.282], [9.326, 3.102, 23.696], [0.813, 7.659, 16.629], [5.477, 3.654, 19.214], [7.58, 1.808, 24.069], [2.938, 8.533, 17.957], [4.033, 5.98, 20.372], [2.406, 7.423, 19.972], [9.432, 4.026, 15.364], [9.499, 8.764, 15.185], [0.537, 8.386, 12.73], [2.355, 2.037, 16.251], [4.033, 8.621, 20.276], [6.034, 1.796, 15.649], [5.679, 1.264, 10.834], [6.239, 9.003, 13.471], [5.504, 5.642, 15.028], [6.136, 3.427, 13.507], [1.771, 4.315, 10.385], [10.801, 10.664, 16.683], [0.997, 9.336, 17.982], [8.598, 1.665, 16.086], [7.458, 5.937, 20.361], [4.263, 3.927, 16.63]]}, "run_times": ["melt and quench of 2 cells with the learned potential PET-MAD, 64 runs (160 atoms): 1,938 to 5,224 s each on 4 vCPUs (AMD EPYC, Intel Xeon).", "r²SCAN relaxation, 127 runs (160 atoms): 118 to 1,087 s each on 16 vCPUs (AMD EPYC, Intel Xeon).", "HSE06 single point, 4 runs (160 atoms): 480 to 941 s each on 16 vCPUs (AMD EPYC, Intel Xeon)."]}